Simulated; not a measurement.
{"formula": "Sc2Pt4SnSi", "space_group": "Amm2", "property": "optical response and colour of a metal", "method": {"name": "r²SCAN", "program": "dft", "known_error": "In our tests on 21 metals, its reflectance near 633 nm missed the measured one by 4 percentage points in the median, but by 19 to 28 in copper, TiN and AuAl₂, and in an earlier test by 38 in VN."}, "notes": ["The spectrum is that of independent particles, without local fields or spin–orbit coupling. The free electrons' damping isn't calculated, but taken as 0.1 eV. The transitions between bands are smeared by 0.1 eV, and their lifetimes, which would smooth peaks and dips, are left out.", "A reflectance is a flat surface's at normal incidence, and the colour is that of its mirror reflection in daylight. They and ε are means over polarisations. The film is free-standing and has that mean ε, and the sunlight is AM1.5G. The sphere is far smaller than the wavelength, and a value for a range is a mean over photon energy.", "The lowest plasmon is taken as the first energy at which ε₁ rises through zero with an ε₂ under 2, or under 5 if that zero is sharp. The strongest peak of energy loss can lie far higher. Over 8 eV ε₁ often grazes zero, so the plasmon can be many eV wide, and another zero could have counted. Its energy hasn't been tested against measurement."], "structure": {"cell": {"a": 7.214, "b": 3.59, "c": 10.671}, "sites": [["Sc", "2a", 0, 0, 0], ["Sc", "2b", 0.5, 0, 0.069], ["Pt", "4c", 0.2185, 0, 0.6583], ["Pt", "4c", 0.3113, 0, 0.4019], ["Sn", "2a", 0, 0, 0.2744], ["Si", "2b", 0.5, 0, 0.7938]], "relaxed_in": "r²SCAN", "starting_structure": "a calculated one from the Open Quantum Materials Database"}, "values": {"unscreened_plasma_energy_of_free_electrons_eV": 3.7, "least_unscreened_plasma_energy_over_polarisations_eV": 1.92, "polarisation_of_plasmon_and_onset": "along b", "lowest_plasmon_eV": 13.16, "interband_onset_eV": null, "reflectance_percent": {"450 nm": 46, "550 nm": 49, "633 nm": 48, "650 nm": 48}, "permittivity_at_633_nm": {"ε1": 7.6, "ε2": 20}, "interband_ε2": {"0.5 eV": 12, "0.75 eV": 23, "1 eV": 22, "1.25 eV": 18, "1.5 eV": 19, "2 eV": 19, "3 eV": 15, "5 eV": 11}, "colour_CIELAB": {"L*": 75, "a*": -2, "b*": 3, "C*": 3}, "sunlight_absorbed_by_an_opaque_piece_percent": 49, "daylight_through_a_10_nm_film_percent": 23, "width_of_hyperbolic_range_eV": 0.34, "absorption_of_a_small_sphere_in_water_um2_per_um3": {"400 to 700 nm": 12, "700 to 1350 nm": 5.6}, "mean_interband_ε2_from_800_to_2500_nm": 20}, "ground_state": {"method": "r²SCAN", "program": "dft", "energy_above_hull_meV_per_atom": 90, "magnetic_order": "none"}, "notes_on_the_results": {"notes": ["The free electrons' plasma energy is 3.70 eV (3.0 along a, 5.3 along b and 1.9 along c). The plasmon is given for light polarised along b, where the crystal conducts best. That polarisation's ε₁ first rises through zero at 1.39 eV, but with an ε₂ of 13 that is too damped to count as a plasmon. The lowest zero that is sharp, or has little loss, is the plasmon at 13.16 eV.", "Up to 8 eV, the mean ε₂ of the transitions between bands has local peaks of 29 at 0.9 eV and 21 at 1.7 eV. For light polarised along b, the ε₂ of the transitions between bands is already over 1 at 0.3 eV, the lowest energy that is looked at, so no onset is given. A clear window, in which it stays under 1 just above the plasmon, is looked for only where the plasmon lies under 5 eV.", "At 633 nm, by axis, ε is 11 + 18i along a, 6.3 + 13i along b and 6.1 + 29i along c. Depending on the polarisation, it reflects 46% along a, 41% along b and 57% along c, a contrast of 15 points by the unrounded values.", "The absorption of a small sphere of it in water has no strong, clear peak between 0.5 and 5 eV, but rises to 47 μm² per μm³ by 5 eV. The sphere's plasmon needs ε₁ near −3.5 and a small ε₂.", "From 0.39 eV to 0.73 eV the crystal is hyperbolic: ε₁ is negative for one polarisation and positive for another, and in both larger in size than ε₂. The loss matters least at 0.52 eV, where ε is −1.7 + 18i along a, −74 + 31i along b and 30 + 15i along c. Its lower end is set by the positive ε₁, and just beyond it ε is 14 + 16i along c. Its upper end is set by the negative ε₁, and just beyond it ε is −25 + 26i along b."]}, "run_times": {"this_property": ["r²SCAN single point with independent-particle optics (8 atoms, 432 k-points, 216-point k-mesh for the optics, 130 bands, k·p interpolation between the k-points): 63 s on 4 vCPUs (AMD EPYC)."]}}